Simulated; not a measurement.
{"formula": "Ti2MnAg", "space_group": "P4/mmm", "property": "orbital make-up of the electronic states", "method": {"name": "r²SCAN, with Löwdin's projections of the states", "program": "our DFT code", "known_error": "In our tests on 61 crystals, our DFT code and VASP agreed within 0.05 eV on a centre and 1 point on a share nine times in ten, but another choice of orbitals often changes a share by 10 to 60% of itself, and typically moves a centre by 0.1 eV, or by 0.3 for an early metal's d and 0.7 for a metal's p."}, "notes": ["Our DFT code projects the states on free atoms' orbitals, made orthogonal by Löwdin's method, and our own script averages over energy, so counts and shares are approximate.", "A shell's centre is the mean energy of the middle 80% of its filled states, over all its element's atoms, and its marks are the means around their 10% and 90% points. Its count includes its share of the bonds, so a formally empty shell has one too.", "Energies are from the Fermi level, and states are counted down to −12 eV, or −17 for Ti 3d. A shell may have gaps between its marks, so its centre is a mean and needn't be a level. Weight in a distant band can pull a mark far out, and the centre too.", "Densities of states are of both spins, and are converged to about 5%, except beside narrow peaks and in dips. Those at the Fermi level are averaged over about 0.1 eV, so beside a steep edge they take in its tail.", "The rest of the states lies in shells that aren't named, such as most elements' outer s, or in no orbital, as between the atoms. Most metals' empty p shells aren't projected on, so their neighbours' counts and shares take in part of that weight."], "structure": {"cell": {"a": 2.954, "c": 6.943}, "sites": [["Ti", "2g", 0, 0, 0.2052], ["Mn", "1c", 0.5, 0.5, 0], ["Ag", "1d", 0.5, 0.5, 0.5]], "relaxed_in": "r²SCAN", "starting_structure": "a calculated one from the Alexandria database"}, "values": {"filled_shells": {"Ti 3d": {"electrons_per_atom": 2.9, "centre_eV": -1.92, "lower_mark_eV": -4.1, "upper_mark_eV": -0.4}, "Mn 3d": {"electrons_per_atom": 6.0, "centre_eV": -1.84, "lower_mark_eV": -3.0, "upper_mark_eV": -0.8}, "Ag 4d": {"electrons_per_atom": 9.8, "centre_eV": -5.42, "lower_mark_eV": -6.1, "upper_mark_eV": -4.3}}, "states_at_the_fermi_level_per_eV_per_atom": 0.65, "mean_states_per_eV_per_atom_in_ranges_from_the_fermi_level": {"−1.5 to 0 eV": 0.81, "−0.3 to 0 eV": 0.59, "0 to 0.3 eV": 0.77, "0 to 1.5 eV": 1.16}, "shares_at_the_fermi_level_percent": {"Ti 3d": 68, "Mn 3d": 11, "Ag 4d": 2, "the rest": 18}, "states_at_the_fermi_level_per_eV_per_atom_of_its_element": {"Ti 3d": 0.9, "Mn 3d": 0.29, "Ag 4d": 0.062}}, "ground_state": {"method": "r²SCAN", "program": "our DFT code", "energy_above_hull_meV_per_atom": 33, "magnetic_order": "none"}, "notes_on_the_results": {"notes": ["Within 1.5 eV of the Fermi level the density of states, per eV and atom and averaged over about 0.1 eV, is highest (2.14) at the upper end of that range. Within 1.5 eV of the Fermi level it is lowest (0.57) at −0.10 eV."]}, "run_times": {"this_property": ["Our DFT code, r²SCAN single point with density of states (4 atoms, 720 k-points, 4,840-point k-mesh for the density of states): 22 s on 4 vCPUs (AMD EPYC)."]}}